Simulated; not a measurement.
{"formula": "Pr2Mo2C3", "space_group": "P2_1/c", "property": "electric field gradients and quadrupole couplings", "method": {"name": "r²SCAN", "program": "our DFT code", "known_error": "In our tests on 74 crystals, 83 quadrupole couplings of various elements lay typically 10% from the measured ones, and within 25% four times in five, though small ones can be far off."}, "notes": ["The gradients are for atoms at rest. Vzz is the tensor's principal value of largest size. A coupling is the size of eQVzz/h, for the isotope's tabulated quadrupole moment Q (Stone, IAEA, INDC(NDS)-0833, 2021). A site's number counts its element's sites in the structure's order.", "At C1, C2 and C3, a coarser mesh of k-points may change the gradient by up to a quarter, or by 0.04 × 10²¹ V/m² where it is small.", "In our tests on five metals of lanthanides with 4f in the core, each relaxed in both codes, our DFT code's and VASP's gradients at atoms other than the lanthanide and Pt differed by up to a quarter, and small ones and their asymmetries by more.", "Any hyperfine field from the 4f moments of Pr is left out.", "The remaining notes are on the crystal's structure and ground state.", "Pr is calculated as trivalent, with its 4f electrons held in the core, so their moment and levels are left out. Its PAW file is pslibrary's, regenerated with an added f projector that was set by agreement with VASP."], "caution": "Some of these results are doubtful; see the notes after them.", "values": {"sites": {"Pr1": {"Vzz_1e21_V_per_m2": null}, "Pr2": {"Vzz_1e21_V_per_m2": null}, "Mo1": {"Vzz_1e21_V_per_m2": -3.02, "asymmetry": 0.69, "Vzz_axis": "at 73° to its shortest bond (to C)", "isotope": "95Mo", "quadrupole_coupling_size_MHz": 1.6, "highest_NQR_line_MHz": 0.447}, "Mo2": {"Vzz_1e21_V_per_m2": -8.21, "asymmetry": 0.29, "Vzz_axis": "at 49° to its shortest bond (to C)", "isotope": "95Mo", "quadrupole_coupling_size_MHz": 4.36, "highest_NQR_line_MHz": 1.29}, "C1": {"Vzz_1e21_V_per_m2": -2.5, "asymmetry": 0.25}, "C2": {"Vzz_1e21_V_per_m2": 1.16, "asymmetry": 0.86}, "C3": {"Vzz_1e21_V_per_m2": 1.83, "asymmetry": 0.78}}}, "structure": {"cell": {"a": 5.99, "b": 6.707, "c": 12.087, "beta": 112.03}, "sites": [["Pr", "4e", 0.185, 0.217, 0.0905], ["Pr", "4e", 0.2287, 0.0013, 0.3633], ["Mo", "4e", 0.32, 0.0052, 0.8809], ["Mo", "4e", 0.323, 0.7451, 0.1584], ["C", "4e", 0.0045, 0.1271, 0.859], ["C", "4e", 0.4377, 0.7159, 0.5114], ["C", "4e", 0.4659, 0.0126, 0.748]], "relaxed_in": "r²SCAN", "starting_structure": "a measured one from the Crystallography Open Database"}, "ground_state": {"method": "r²SCAN", "program": "our DFT code", "energy_above_hull_meV_per_atom": 0, "magnetic_order_without_4f_moments": "none"}, "notes_on_the_results": {"notes": ["In 10²¹ V/m², Vzz comes out as +16.9 (asymmetry 0.73) at Pr1 and +13.3 (asymmetry 0.86) at Pr2. That isn't given as a value, since the 4f electrons are frozen as a round shell, which leaves out their own gradient.", "By Löwdin's projections, Mo1's d orbitals hold 5.03 electrons, and dxy + dx²−y² − (dxz + dyz)/2 − dz² is −0.10, with z along the axis of Vzz; Mo2's d orbitals hold 5.02 electrons, and dxy + dx²−y² − (dxz + dyz)/2 − dz² is +0.01, with z along the axis of Vzz. These counts move charge from anions to cations, so they compare only between sites with like neighbours, and to about 0.03 electron. A positive imbalance makes Vzz more positive, but uneven p orbitals, which aren't counted, often outweigh it.", "Where the asymmetry is near 1, Vzz's sign and axis say little."]}, "run_times": {"this_property": ["Our DFT code, r²SCAN single point with electric field gradients, 2 runs (28 atoms): 19 s (108 k-points) and 45 s (240 k-points) on 16 vCPUs (AMD EPYC).", "Our DFT code, r²SCAN single point (28 atoms, 192 k-points): 50 s on 16 vCPUs (AMD EPYC).", "Together these used 30 vCPU-minutes."]}}